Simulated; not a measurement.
{"formula": "Bi2ZnB2O7", "space_group": "Pba2", "property": "relaxed structure and ground state", "method": {"name": "BLYP", "program": "dft", "in_general": "The crystal is relaxed with density functional theory in a plane-wave PAW code, using BLYP, a GGA functional, with spin. DFT starts from a learned potential's guess (PET-MAD or PET-OMat) where that lies near the starting structure, and from the starting structure too where the guess goes far. A few collinear magnetic orders are tried wherever a moment survives, and the relaxation keeps the starting symmetry unless such an order lowers it. All this is at 0 K, for perfectly ordered crystals, without zero-point energy, spin–orbit coupling, a Hubbard U or long-range dispersion forces.", "caveats": ["Spin–orbit coupling, which is left out, may narrow this gap. In our tests on 266 insulators with bismuth, pooled over methods from PBE and r²SCAN to hybrids and G₀W₀, it took 0.45 eV off the gap in the median, and up to 1.7."]}, "values": {"volume_Å3_per_atom": 13.06, "density_g_per_cm3": 6.54, "formation_energy_eV_per_atom": -1.841, "band_gap_eV": 2.63, "least_direct_gap_eV": 2.73, "magnetic_order": "none"}, "structure": {"cell": {"a": 11.087, "b": 11.286, "c": 5.008}, "sites": [["Bi", "4c", 0.0188, 0.1905, 0.0004], ["Bi", "4c", 0.1814, 0.5358, 0], ["Zn", "4c", 0.2431, 0.2622, 0.5099], ["B", "4c", 0.0135, 0.6258, 0.4565], ["B", "4c", 0.1146, 0.9792, 0.4944], ["O", "2a", 0, 0, 0.6145], ["O", "2b", 0, 0.5, 0.3661], ["O", "4c", 0.0197, 0.6402, 0.748], ["O", "4c", 0.0877, 0.3016, 0.3324], ["O", "4c", 0.1279, 0.6723, 0.316], ["O", "4c", 0.1352, 0.0214, 0.243], ["O", "4c", 0.194, 0.9156, 0.645], ["O", "4c", 0.2014, 0.1771, 0.8415]], "relaxed_in": "BLYP", "starting_structure": "a measured one from the Crystallography Open Database", "before_relaxation": {"space_group": "Pba2", "cell": {"a": 10.823, "b": 11.016, "c": 4.884}, "sites": [["Bi", "4c", 0.0155, 0.1881, 0], ["Bi", "4c", 0.1813, 0.5331, 0.002], ["Zn", "4c", 0.2403, 0.2593, 0.5101], ["B", "4c", 0.0143, 0.626, 0.4534], ["B", "4c", 0.1162, 0.9792, 0.4934], ["O", "2a", 0, 0, 0.6204], ["O", "2b", 0, 0.5, 0.3654], ["O", "4c", 0.0214, 0.6423, 0.7556], ["O", "4c", 0.0863, 0.3003, 0.3263], ["O", "4c", 0.1303, 0.672, 0.3135], ["O", "4c", 0.1362, 0.0229, 0.2442], ["O", "4c", 0.1957, 0.912, 0.6478], ["O", "4c", 0.1997, 0.1749, 0.8457]]}}, "measured": ["Measured at an unlisted temperature: a = 10.823 Å, b = 11.016 Å and c = 4.884 Å (Li et al., Crystal Growth & Design, 2009; COD 4509555). The relaxed volume is 7.6% larger. In the measured cell, the relaxed fractional coordinates put every atom within 0.05 Å of its measured place."], "notes_on_the_results": {"notes": ["Relaxed Bi₂ZnB₂O₇: space group Pba2, 48 atoms in the primitive cell, 13.06 Å³ per atom, 6.54 g/cm³", "Neighbours: Bi1 has 6 O at 2.18 to 2.90 Å [2 more O at 3.18 to 3.19 Å]. Bi2 has 6 O at 2.21 to 2.75 Å [2 more O at 3.24 to 3.29 Å]. Zn has 4 O (1 at 1.97, 2 at 1.99 and 1 at 2.00 Å) [ZnO₄ tetrahedron, angles 103 to 121°]. B1 has 4 O at 1.47 to 1.54 Å. B2 has 3 O (1 at 1.36, 1 at 1.37 and 1 at 1.43 Å). O1 and O2 have 2 B at 1.43 to 1.50 Å (130 to 145° apart) and 2 Bi at 2.75 to 2.90 Å. O3 and O6 have 1 B at 1.37 to 1.47 Å and 2 Bi at 2.33 to 2.60 Å. O4 has 1 B at 1.52 Å, 1 Zn at 1.99 Å and 1 Bi at 2.22 Å. O5 has 1 B at 1.54 Å, 1 Zn at 2.00 Å (B–O–Zn 123°) and 2 Bi at 2.29 and 2.75 Å. O7 has 1 B at 1.36 Å, 1 Zn at 1.99 Å (B–O–Zn 120°) and 1 Bi at 2.63 Å. O8 has 1 Zn at 1.97 Å and 2 Bi at 2.18 and 2.21 Å. The shortest Bi–B distance is 3.11 Å, Bi–Zn 3.59 Å and Bi–Bi 3.75 Å.", "Formation energy: −1.841 eV per atom, from rhombohedral Bi (space group R-3m), hcp Zn (space group P6_3/mmc), α-rhombohedral B (space group R-3m) and O₂ molecules.", "Magnetism: no moments survive from a start with parallel spins.", "Band gap (BLYP): 2.63 eV, indirect, from a point near k = (0.17, 0, 0) to the zone-boundary point k = (0, 0, 0.5). The least direct gap is 2.73 eV, at the zone-boundary point k = (0, 0, 0.5). Spin–orbit coupling, which is left out, may narrow this gap. In our tests on 266 insulators with bismuth, pooled over methods from PBE and r²SCAN to hybrids and G₀W₀, it took 0.45 eV off the gap in the median, and up to 1.7. Here k is in the reciprocal axes of the conventional cell."]}, "run_times": {"this_calculation": ["The learned potential PET-MAD, first guess at the structure, which DFT may not use (48 atoms): 22 s on 4 vCPUs (AMD EPYC).", "BLYP single point (48 atoms, 16 k-points, spin-polarised): 1.8 min on 4 vCPUs (AMD EPYC).", "BLYP single point (48 atoms, 72 k-points): 45 s on 16 vCPUs (Intel Xeon).", "BLYP relaxation (48 atoms, 16 k-points, 13 steps): 3.1 min on 16 vCPUs (Intel Xeon).", "BLYP single point with band energies, 3 runs (48 atoms, 16 k-points): from 23 s (bands at 17 k-points) to 65 s (bands at 51 k-points) on 16 vCPUs (AMD EPYC), summing to 1.9 min.", "Together these used 1.7 vCPU-hours."]}}